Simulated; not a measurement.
{"title": "A matched pair for the selective deposition of Ru: RuCp₂, with no inhibitor, on oxidised Co and on SiO₂", "precursor": "RuCp₂ [bis(cyclopentadienyl)ruthenium]", "co-reactant": "H₂ [hydrogen]", "series": ["Selective deposition: RuCp₂ [bis(cyclopentadienyl)ruthenium], with no inhibitor, on two surfaces. The first is each member in turn, and the second is amorphous SiO₂ with 4.1 OH per nm²", "Selective deposition: each precursor, with no inhibitor, on two surfaces. The first is wurtzite CoO(0001) with 5.7 bridging OH per nm² (a model of cobalt's native oxide), and the second is amorphous SiO₂ with 4.1 OH per nm²"], "method": "Plane-wave PAW DFT, on periodic slabs. Learned potentials quenched any glass and proposed the poses and paths, and r²SCAN+rVV10 refined the lowest, so it gives the structures, bond lengths and charges. The other functionals' energies are single points on those structures, with hybrids only where the slab has a gap. A lower pose or path may exist, and only a few sorts of first reaction were searched.", "known_errors": "Such calculations failed our test of whether they predict a measured selectivity. A kinetic rule, which we fixed beforehand, turned their energies into a call of growth on one surface, on the other, or with no selectivity. It was right for 22 of 50 published cases (44%), where always saying “no selectivity” is right for 25. Of the 25 selective cases it got 6 and had 3 backwards, and it called 9 of the other 25 selective. Where all the functionals agreed it was right for 19 of 38. On 24 further cases it got 11, as does that same guess. This tests the slabs, the energies and that rule together, and says nothing of any one energy's accuracy. The simpler comparisons of rates that are given here weren't tested themselves, and neither they nor the methods' agreement should be read as a forecast of whether or where a film grows. Each surface is one small, ideal patch, which is taken to stay as it is. A rate is that of the most reactive site that was found, however scarce, so a face with few such sites can seem as reactive as one with many. Steps, grain boundaries, dirt, later reactions, the precursor's decomposition in the gas and the growth of nuclei are left out, so a ratio of first steps' rates isn't a film's selectivity. This method's transition states missed our check against measurements: r²SCAN+rVV10 put 18 of 19, mostly of small molecules on silicon and metals, lower against the gas than experiments do, and was off by 0.38 eV on average (76% of their mean size, or 3.7 decades in a rate at 250 °C), and rev-vdW-DF2 by 0.30 eV (59%). A second check judged r²SCAN+rVV10's mean errors by pass marks that we fixed beforehand. Its measurements are mostly of small molecules, and its desorptions mostly of weakly bound ones, near 200 K. The 55 free-energy barriers to desorption from metals were 22% off, mostly too high, which passes, but is no better than guessing one value for all (rev-vdW-DF2 was 30% off, mostly too low, and misses). Without Au and Ag r²SCAN+rVV10's error is 32%, which would miss. The 31 on bare oxides and graphite were 18% off, which passes (rev-vdW-DF2 was 29% off, and misses). The 20 prefactors of desorption were 1.5 decades off, mostly too high, which only just passes, but is no better than guessing one value for all. The 16 free-energy barriers to a first reaction on metals were 26% off, mostly too low, which misses (rev-vdW-DF2 was 26% off, mostly too low, and misses). The 14 free-energy barriers to a layer's decomposition on metals were 51% off, mostly too high, which misses, and is no better than guessing one value for all (rev-vdW-DF2 was 50% off, and misses). The worst was four times too high, in a perfect layer that left its fragments no free site, and 3 more layers gave no value. The 10 chances that a precursor reacts at a collision were 4.2 decades off, too high in 8, which misses, and is no better than guessing one value for all (rev-vdW-DF2 was 4.0 decades off, too high in 8, and misses). About half of those references are our estimates from the dose that saturates a face, whereas the calculation is for its best site. The 12 chances that H₂ or CH₄ reacts at a collision with a metal were 1.6 decades off, too high in 12, which passes (rev-vdW-DF2 was 1.0 decades off, too high in 10, and passes). The 43 full layers' densities were 27% off, which misses. On metals the outcome was right for 42 of 43 molecules that react on heating, and 18 of 27 that leave whole, which misses. Another 5 of its slowest cases hadn't ended. No rate was checked for a precursor of Mo, Ru or Hf, on a native oxide, or for any precursor on a layer. On the cobalt oxide, rev-vdW-DF2 and optB88-vdW nearly close the slab's gap (to 0.1 and 0.2 eV, against 0.9 in r²SCAN+rVV10 and 2.6 in HSE06-D3(BJ)), so their values there deserve less trust. For two layers' loss by heat they put the products 0.4 to 1.1 eV (18 to 36%) below r²SCAN+rVV10's, where HSE06-D3(BJ) put them 0.3 eV above. The SiO₂ slab isn't in its lowest form. The values here count from the slab as it was prepared, unless they say otherwise.", "definitions": "Energies are electronic ones, in eV, with no zero-point term. A binding energy, a top and a reaction energy count from the surface and the molecule apart, and are negative where they lie lower. A reaction's top is its highest saddle, or what stands in for one, and its products may lie higher still. Its barrier is that top above the whole molecule's bound state, as it's given. No barrier was searched between that state and the gas or a path's start, so the desorption barrier is taken as the binding's size. A reaction's values are those of the site where its path was followed, and its product may lie lower at another. A table of the fastest reaction's rates takes each method's own fastest at each temperature. A star marks what is bound to the surface, and ·H a molecule or ligand that has taken up a hydrogen.", "rates": {"about": "Rates are by transition-state theory, from each named method's energies on r²SCAN+rVV10's structures, with a value for each temperature. The spread is the range of the methods' logarithms. rev-vdW-DF2 and optB88-vdW are close kin, so their agreement shows little. Gases are ideal, with their translation, rigid rotation, symmetry number and spin. Calculated vibrations are r²SCAN+rVV10's harmonic ones, of the whole molecule and of the surface's light atoms that it engages. A small imaginary one counts as real, and any under 50 cm⁻¹ is raised to that. Estimated vibrations come from a rule of ours, which turns a gas's rigid motions into soft vibrations and is fitted to calculated ones, so their prefactors are only typical ones. On 919 calculated states, most of them outside that fit, it misses the free energy's thermal part by 12% on average (about 13-fold in a rate at 280 °C), and by far more with bulky ligands, so it's shifted to match a like calculated state where there is one. Every site is taken to cover 0.2 nm², to match the calculated one, to ignore its neighbours and to trap each molecule that strikes it while it's empty. Desorption follows from that by detailed balance. “At once” marks a constant over kT/h, about 10¹³ s⁻¹, where this theory fails and no spread is given. A reaction's rate is how fast an unreacted site is converted for good, if that were its only reaction. A product can fall back until its by-product leaves, or until a further step uses it up, which is assumed to take a second. Only the time that a site spends unreacted is counted, so a rate can exceed that step's. The rate includes the wait for a molecule, so it can't exceed the collisions, and methods that all reach that limit may still differ on the barrier. Tunnelling, other conformers and a weakly bound molecule's free gliding are left out, so the spread isn't the whole error. These are single steps on an ideal face, and not rates of growth.", "celsius": [150, 250, 350], "pressures_Pa": {"precursor": 10, "co-reactant": 100}}, "surfaces": {"oxidised Co": {"is": "wurtzite CoO(0001) with 5.7 bridging OH per nm² (a model of cobalt's native oxide)", "note": "A real native oxide is disordered, has the metal beneath it, and is closer to Co(OH)₂ and rock-salt CoO, whose Co has six bonds. Wurtzite stands in for those because a rock-salt slab had several orbital states within about 0.1 eV, between which repeated runs differed. No Hubbard U is applied to Co.", "slab's_band_edges_from_the_vacuum_eV": {"r²SCAN+rVV10": {"highest_filled": -4.19, "lowest_empty": -3.25}, "HSE06-D3(BJ)": {"highest_filled": -5.26, "lowest_empty": -2.65}}}, "SiO₂": {"is": "amorphous SiO₂ with 4.1 OH per nm²", "note": "This is one patch of 1.5 nm² of one glass, whose sites differ from each other and from other patches'. It has strained small rings, and hollows about 5 Å deep.", "slab's_band_edges_from_the_vacuum_eV": {"r²SCAN+rVV10": {"highest_filled": -8.15, "lowest_empty": -1.93}, "HSE06-D3(BJ)": {"highest_filled": -9.09, "lowest_empty": -1.75}}}}, "precursor_on_the_clean_surfaces": {"oxidised Co": {"cell": "1.40 nm², 120 atoms before the gas, 1×1 k-points and 540 eV", "whole_molecule": {"shortest_distances_Å": {"its H to the face's Co": 2.62}, "bader_charge_of_the_bound_molecule_e": -0.02, "binding_energy_eV": {"r²SCAN+rVV10": -0.76, "rev-vdW-DF2": -0.56, "optB88-vdW": -0.77, "HSE06-D3(BJ)": -0.77, "spread": "0.21 eV (28%)"}, "vibrations": "calculated", "desorption": {"log10_prefactor_per_second_at_250_C": 16.3, "log10_rate_constant_per_second": {"r²SCAN+rVV10": [8.4, 9.9, 10.9], "rev-vdW-DF2": [10.8, 11.9, 12.6], "optB88-vdW": [8.3, 9.8, 10.9], "HSE06-D3(BJ)": [8.3, 9.8, 10.9], "spread": [2.5, 2.1, 1.7]}}}, "fastest_reaction_by_r²SCAN+rVV10_at_250_C": {"equation": "RuCp₂ → C₁₀H₉Ru* + H*, by C–H scission, and then H₂O leaves to the gas, taking the face's OH with it", "doubts": ["Some of these results are doubtful; see the notes after them."], "sort": "scission of one of its C–H bonds", "lengths_at_its_top_Å": {"C–H, parting": 1.36, "H–O, forming": 1.32, "C–Co, forming": 2.11}, "barrier_eV": {"r²SCAN+rVV10": 0.77, "rev-vdW-DF2": 0.67, "optB88-vdW": 0.74, "HSE06-D3(BJ)": 0.84, "spread": "0.17 eV (22%)"}, "reaction_energy_with_the_by_product_in_the_gas_eV": {"r²SCAN+rVV10": 0.54, "rev-vdW-DF2": 0.35, "optB88-vdW": 0.28, "HSE06-D3(BJ)": 0.58, "spread": "0.30 eV (56%)"}, "desorption_barrier_of_the_by_product_eV": {"r²SCAN+rVV10": 1.08, "rev-vdW-DF2": 0.82, "optB88-vdW": 0.9, "HSE06-D3(BJ)": 1.12, "spread": "0.30 eV (28%)"}, "vibrations": "calculated", "log10_prefactor_per_second_at_250_C": 12.7, "notes_on_the_results": {"doubts": ["An approximate top stands in for its transition state, so its rate is rough.", "Its saddle is DFT's version of a proposed path's top, and wasn't joined to the reactants and the product, so a higher one may lie on the way.", "Its by-product was taken away and the rest relaxed. A short scan of any bond that held it met nothing harder than the reaction itself, but no saddle was searched for, so the rate is an upper limit."]}}, "log10_rate_of_the_fastest_reaction_per_site_per_second": {"r²SCAN+rVV10": [-2.7, -0.7], "rev-vdW-DF2": [-0.7, -0.4, -0.2], "optB88-vdW": [0.4, 0.7, 0.8], "HSE06-D3(BJ)": [-3.1, -1.8, -1.0]}, "other_reactions": [{"equation": "O–H* + RuCp₂ → O–Ru(C₅H₅)* + CpH", "r²SCAN+rVV10": {"reaction_energy_with_the_by_product_in_the_gas_eV": 1.48, "the_same_with_the_product_settled_to_a_lower_form_which_the_rates_do_not_use_eV": 1.33}}, {"equation": "RuCp₂ → Ru(C₅H₅)* + C₅H₅*", "doubts": ["Some of these results are doubtful; see the notes after them."], "notes_on_the_results": {"doubts": ["At 250 °C its product mostly falls back.", "Another proposed path, which might be lower, came to nothing in DFT.", "One of its bonds parts where no saddle was located, so its saddle is that of another stage.", "A path with a saddle 1.63 eV lower was passed over, for its poorer product or its other stages."]}}]}}, "co_reactant_on_the_clean_surface": {"oxidised Co": {"cell": "1.40 nm², 120 atoms before the gas, 1×1 k-points and 540 eV", "whole_molecule": {"shortest_distances_Å": {"its H to the face's Co": 2.86}, "bader_charge_of_the_bound_molecule_e": -0.01, "binding_energy_eV": {"r²SCAN+rVV10": -0.11, "rev-vdW-DF2": -0.05, "optB88-vdW": -0.08, "HSE06-D3(BJ)": -0.12, "spread": "0.07 eV (64%)"}, "vibrations": "calculated", "desorption": {"log10_rate_constant_per_second": {"r²SCAN+rVV10": [12.8, 12.9, 12.9], "rev-vdW-DF2": ["at once", "at once", "at once"], "optB88-vdW": ["at once", "at once", 13.1], "HSE06-D3(BJ)": [12.7, 12.8, 12.8]}}}, "fastest_reaction_by_r²SCAN+rVV10_at_250_C": {"equation": "OH* + H₂ → H* + H₂O (one of its paths)", "doubts": ["Some of these results are doubtful; see the notes after them."], "sort": "condensation of its H–H with the face's O–H group", "lengths_at_its_top_Å": {"H–H, parting": 0.81, "H–O, forming": 1.74, "Co–H, forming": 1.81}, "barrier_eV": {"r²SCAN+rVV10": 0.41, "rev-vdW-DF2": 0.33, "optB88-vdW": 0.36, "HSE06-D3(BJ)": 0.44, "spread": "0.11 eV (27%)"}, "top_eV": {"r²SCAN+rVV10": 0.3, "rev-vdW-DF2": 0.28, "optB88-vdW": 0.28, "HSE06-D3(BJ)": 0.32, "spread": "0.04 eV (13%)"}, "reaction_energy_with_the_by_product_in_the_gas_eV": {"r²SCAN+rVV10": 0.99, "rev-vdW-DF2": 0.51, "optB88-vdW": 0.64, "HSE06-D3(BJ)": 0.97, "spread": "0.48 eV (48%)"}, "desorption_barrier_of_the_by_product_eV": {"r²SCAN+rVV10": 1.15, "rev-vdW-DF2": 0.73, "optB88-vdW": 0.81, "HSE06-D3(BJ)": 1.19, "spread": "0.46 eV (40%)"}, "vibrations": "calculated and estimated", "notes_on_the_results": {"doubts": ["Its top has no imaginary vibration among the atoms that were moved, so it's very flat, or needs more of the face to move."]}}, "log10_rate_of_the_fastest_reaction_per_site_per_second": {"r²SCAN+rVV10": [-5.0, -2.7, -1.1], "rev-vdW-DF2": [-0.1, 0.9], "optB88-vdW": [-0.9, 0.5, 1.3], "HSE06-D3(BJ)": [-4.8, -2.5, -1.0]}, "other_reactions": [{"equation": "H₂ → H* + H*", "r²SCAN+rVV10": {"top_eV": 0.29, "reaction_energy_eV": -0.16}, "notes_on_the_results": {"doubts": ["At 250 °C its product mostly falls back."]}}, {"equation": "OH* + H₂ → H* + H₂O (one of its paths)", "doubts": ["Some of these results are doubtful; see the notes after them."], "r²SCAN+rVV10": {"top_eV": 0.2, "reaction_energy_with_the_by_product_in_the_gas_eV": 1.33, "the_same_with_the_product_settled_to_a_lower_form_which_the_rates_do_not_use_eV": 0.99}, "notes_on_the_results": {"doubts": ["Its rate has the by-product leave before the product takes its settled form. If the two go together, the reaction may last more readily than its rate says, by up to 3.2 decades in r²SCAN+rVV10 at 250 °C."]}}]}}, "co_reactant_on_what_the_precursor_leaves_at_250_C": {"oxidised Co": {"the_fragment": "It's the product of RuCp₂ → C₁₀H₉Ru* + H*, by C–H scission, and then H₂O leaves to the gas, taking the face's OH with it. The fragment is taken as given. By r²SCAN+rVV10 at 250 °C and 10 Pa it forms at 10^-1.5 s⁻¹ for each site. That first reaction has doubts of its own. An atom that is called the face's may be the fragment's.", "cell": "1.40 nm², 138 atoms before the gas, 1×1 k-points and 540 eV", "whole_molecule": {"shortest_distances_Å": {"its H to the face's Co": 2.95}, "bader_charge_of_the_bound_molecule_e": -0.01, "binding_energy_eV": {"r²SCAN+rVV10": -0.12, "rev-vdW-DF2": -0.07, "optB88-vdW": -0.1, "HSE06-D3(BJ)": -0.13, "spread": "0.06 eV (50%)"}, "vibrations": "calculated", "desorption": {"log10_prefactor_per_second_at_250_C": 13.1, "log10_rate_constant_per_second": {"r²SCAN+rVV10": [12.8, 12.8, 12.9], "rev-vdW-DF2": ["at once", "at once", "at once"], "optB88-vdW": [12.9, 13.0, 13.0], "HSE06-D3(BJ)": [12.6, 12.7, 12.8]}}}, "fastest_reaction_by_r²SCAN+rVV10_at_250_C": {"equation": "Ru(C₅H₅)(C₅H₄)* + H₂ → RuH(C₅H₄)* + CpH", "sort": "transfer of its hydrogen to the fragment's C₅H₅", "lengths_at_its_top_Å": {"H–H, parting": 1.82, "H–C, forming": 1.58, "Ru–H, forming": 1.6}, "barrier_eV": {"r²SCAN+rVV10": 1.94, "rev-vdW-DF2": 1.91, "optB88-vdW": 1.93, "HSE06-D3(BJ)": 2.02, "spread": "0.11 eV (6%)"}, "top_eV": {"r²SCAN+rVV10": 1.82, "rev-vdW-DF2": 1.84, "optB88-vdW": 1.83, "HSE06-D3(BJ)": 1.89, "spread": "0.07 eV (4%)"}, "reaction_energy_with_the_by_product_in_the_gas_eV": {"r²SCAN+rVV10": 2.73, "rev-vdW-DF2": 2.49, "optB88-vdW": 2.49, "HSE06-D3(BJ)": 2.86, "spread": "0.37 eV (14%)"}, "vibrations": "calculated", "log10_prefactor_per_second_at_250_C": 11.3}}, "SiO₂": {"the_fragment": "It's the product of O–H* + RuCp₂ → O–Ru(C₅H₅)* + CpH. The fragment is taken as given. An atom that is called the face's may be the fragment's.", "cell": "1.45 nm², 111 atoms before the gas, 1×1 k-points and 540 eV", "whole_molecule": {"shortest_distances_Å": {"its H to the face's Ru": 1.76}, "its_most_stretched_bond": "H–H, by 13%", "bader_charge_of_the_bound_molecule_e": -0.02, "binding_energy_eV": {"r²SCAN+rVV10": -0.39, "rev-vdW-DF2": -0.32, "optB88-vdW": -0.32, "HSE06-D3(BJ)": -0.38, "ωB97M-V": -0.4, "spread": "0.08 eV (21%)"}, "vibrations": "calculated", "desorption": {"log10_prefactor_per_second_at_250_C": 15.2, "log10_rate_constant_per_second": {"r²SCAN+rVV10": [11.8, 12.4, 12.9], "rev-vdW-DF2": [12.6, "at once", "at once"], "optB88-vdW": [12.6, "at once", "at once"], "HSE06-D3(BJ)": [11.9, 12.5, 13.0], "ωB97M-V": [11.7, 12.3, 12.8], "spread": [0.9, null, null]}}}, "fastest_reaction_by_r²SCAN+rVV10_at_250_C": {"equation": "Ru(C₅H₅)* + H₂ → RuH* + CpH", "doubts": ["Some of these results are doubtful; see the notes after them."], "sort": "transfer of its hydrogen to the fragment's C₅H₅", "lengths_at_its_top_Å": {"H–H, parting": 3.1, "H–C, forming": 1.1, "Ru–H, forming": 1.58}, "barrier_eV": {"r²SCAN+rVV10": 1.33, "rev-vdW-DF2": 1.29, "optB88-vdW": 1.24, "HSE06-D3(BJ)": 1.42, "ωB97M-V": 1.52, "spread": "0.28 eV (21%)"}, "top_eV": {"r²SCAN+rVV10": 0.94, "rev-vdW-DF2": 0.97, "optB88-vdW": 0.92, "HSE06-D3(BJ)": 1.04, "ωB97M-V": 1.13, "spread": "0.21 eV (22%)"}, "reaction_energy_with_the_by_product_in_the_gas_eV": {"r²SCAN+rVV10": 4.0, "rev-vdW-DF2": 4.14, "optB88-vdW": 4.1, "HSE06-D3(BJ)": 3.87, "ωB97M-V": 3.74, "spread": "0.40 eV (10%)"}, "the_same_with_the_product_settled_to_a_lower_form_which_the_rates_do_not_use_eV": {"r²SCAN+rVV10": 2.6, "rev-vdW-DF2": 2.95, "optB88-vdW": 2.92, "HSE06-D3(BJ)": 2.49, "ωB97M-V": 2.49, "spread": "0.46 eV (18%)"}, "vibrations": "calculated", "log10_prefactor_per_second_at_250_C": 12.4, "notes_on_the_results": {"doubts": ["By r²SCAN+rVV10 at 250 °C its product mostly falls back, so its rate rests on the assumed further step, and would be higher if that is quicker.", "Another proposed path, which might be lower, came to nothing in DFT."]}}, "other_reactions": [{"equation": "Ru(C₅H₅)* + H₂ → RuH(C₅H₅)* + H*, with that H on an atom that held the fragment", "r²SCAN+rVV10": {"top_eV": 0.51, "reaction_energy_eV": 0.4}, "notes_on_the_results": {"doubts": ["At 250 °C its product mostly falls back."]}}]}}, "comparison": {"about": "These are calculated steps on ideal slabs, and no forecast of whether or where a film grows, even where the methods agree. A rule that we built on such steps called 22 of 50 published cases of selective deposition rightly (44%), where always saying “no selectivity” gets 25. What follows comes from the same states as the rates above. The precursor's uptake is how often an empty site gains it for at least a second. Where the bound molecule stays that long, every collision is assumed to count, less any that a calculated saddle before that state turns back. Otherwise it's the collisions times the chance of its likeliest reaction that leaves its central atom there. It has a range where a product can fall back or carry that atom off, or where the whole molecule, if it ignored its neighbours, would fill most sites but leaves within a second, as the further step that uses that state up takes a second or no time. Where r²SCAN+rVV10 has a by-product leave within that second, its calculated exit is the further step, and gives no range.", "log10_of_the_precursor's_uptake_on_oxidised Co_over_that_on_SiO₂": {"r²SCAN+rVV10": ["5.5 to 10.3", 9.0, 7.4], "rev-vdW-DF2": ["8.1 to 12.4", 10.0], "optB88-vdW": ["4.5 to 9.2", 8.1, 6.3], "HSE06-D3(BJ)": ["7.3 to 10.9", 8.6, 7.2]}, "at_250_C": "By r²SCAN+rVV10, on oxidised Co the precursor is taken up by reacting (RuCp₂ → C₁₀H₉Ru* + H*, by C–H scission, and then H₂O leaves to the gas, taking the face's OH with it), at very roughly 10^-1 s⁻¹. On oxidised Co the top is approximate, so the rate is rough. On oxidised Co part of that reaction's way has no calculated top, so the rate may be too high. On SiO₂ the precursor is taken up by reacting (O–H* + RuCp₂ → O–Ru(C₅H₅)* + CpH), at under 10^-10 s⁻¹. Its calculated uptake is at least tenfold faster on oxidised Co by all 4 methods."}, "run_times": {"about": "Measured hours of all the calculations that this pair draws on, most of which other records share. A card is a GPU.", "programs": ["dft", "dft", "PET-MAD-S 1.6.0", "PET-OMat-S 1.0.0", "simple-dftd3 1.7"], "r²SCAN+rVV10": {"core_hours": 985.67, "card_hours": 6.12}, "rev-vdW-DF2": {"core_hours": 42.62}, "optB88-vdW": {"core_hours": 43.58}, "HSE06-D3(BJ)": {"core_hours": 92.94, "card_hours": 0.48}, "ωB97M-V": {"core_hours": 95.82, "card_hours": 0.15}, "searches, and other runs": {"core_hours": 466.68, "card_hours": 0.32}}}